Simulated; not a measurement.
{"formula": "Y2SnSe", "space_group": "I4_1/amd", "property": "electric field gradients and quadrupole couplings", "method": {"name": "r²SCAN+rVV10", "program": "dft", "known_error": "In our tests on 74 crystals, 83 quadrupole couplings of various elements lay typically 10% from the measured ones, and within 25% four times in five, though small ones can be far off."}, "notes": ["Spin–orbit coupling is left out, which can move the gradients at and beside Sn. In our tests it moved some heavy elements' by next to nothing, and Bi's in Bi₂Se₃ by over half."], "caution": "Some of these results are doubtful; see the notes after them.", "structure": {"origin_choice": 2, "cell": {"a": 6.006, "c": 11.974}, "sites": [["Y", "8e", 0, 0.25, 0.1285], ["Sn", "4a", 0, 0.75, 0.125], ["Se", "4b", 0, 0.25, 0.375]], "relaxed_in": "r²SCAN+rVV10", "starting_structure": "a calculated one from the Alexandria database"}, "values": {"sites": null}, "ground_state": {"method": "r²SCAN+rVV10", "program": "dft", "energy_above_hull_meV_per_atom": 2, "magnetic_order": "none"}, "notes_on_the_results": {"notes": ["The gradients are for atoms at rest. Vzz is the tensor's principal value of largest size, in 10²¹ V/m², and η its asymmetry. None is given as a value, since a gradient at Se didn't settle.", "The gradient at Se didn't settle, since its Vzz of about +0.19 changes by 0.06 on a coarser mesh of k-points.", "Vzz at other sites: Y +6.38, Sn −0.42. Vzz at Sn is unsure, since it changes much with the k-points.", "At another element's site that isn't called unsure, a coarser mesh of k-points may change the gradient by up to a quarter, or by 0.04 × 10²¹ V/m² where it is small."]}, "run_times": {"this_property": ["r²SCAN+rVV10 single point with electric field gradients, 2 runs (8 atoms): 10 s (864 k-points) and 13 s (2,025 k-points) on 16 vCPUs (AMD EPYC)."]}}